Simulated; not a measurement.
{"formula": "Ca2N", "space_group": "R-3m", "property": "the elastic constants, and the bulk, shear and Young's moduli", "method": {"name": "small strains, starting from the crystal as relaxed in r²SCAN+D4", "program": "our DFT code", "run_in": "r²SCAN+D4", "as_run": ["Our DFT code strained the relaxed crystal, in r²SCAN+D4."], "by_quantity": ["bulk modulus: r²SCAN+D4, Hill's mean"], "in_general": "The cell is strained slightly along each independent direction, its atoms are relaxed, and the elastic constants are read from the stresses, in the ground state's own method and magnetic order. The moduli are Hill's means for a dense polycrystal at 0 K. They say how a perfect crystal gives at first, and nothing of when it yields or breaks. Our DFT code, VASP or ABINIT gives the forces and stresses, and our own scripts fit the constants to them. Outside our DFT code they also relax the atoms, and they correct VASP's stress for its cutoff."}, "notes": ["Our DFT code strained the relaxed crystal, in r²SCAN+D4."], "caution": "Some of these results are doubtful; see the notes after them.", "values": {"bulk_modulus_in_GPa": 37, "shear_modulus_in_GPa": 16, "Young's_modulus_in_GPa": 42}, "structure": {"cell": {"a": 3.583, "c": 19.234}, "sites": [["Ca", "6c", 0, 0, 0.2686], ["N", "3a", 0, 0, 0]], "relaxed_in": "r²SCAN+D4", "starting_structure": "a measured one from the Crystallography Open Database"}, "notes_on_the_results": {"notes": ["Elastic constants in GPa (atoms relaxed under strains of about 2%, x along a and y in the plane of a and b): C₁₁ = 108, C₁₂ = 29.6, C₁₃ = 5.6, C₃₃ = 59.0, C₄₄ = 3.4, C₁₄ = −1.4.", "A polycrystal, by Hill's mean: bulk modulus 37.1 GPa, shear modulus 16.1 GPa, Young's modulus 42.3 GPa, Poisson's ratio 0.31. The crystal is so anisotropic that the mean is only a rough guide, since Reuss's and Voigt's bounds put the shear modulus between 7.4 and 24.9 GPa.", "A scan of these strained cells with the program dftd4 found no sharp step in D4."]}, "run_times": {"this_calculation": ["Our DFT code, r²SCAN+D4 relaxation in a fixed cell for the elastic constants, 5 runs (3 atoms, 21×21×21 k-mesh): from 6 s (1 step) to 73 s (4 steps) on 16 vCPUs (AMD EPYC), summing to 3.8 min.", "dftd4, D4 dispersion coefficients under strain (3 atoms): 2 s on 4 vCPUs (AMD EPYC).", "Together these used 60 vCPU-minutes."]}}